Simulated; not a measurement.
{"material": "amorphous Si₅₂Y₄₀B₈ oxynitride with 51% N", "family": "silicate glasses and oxynitrides", "design": {"base": "Si", "second": "Y", "second_percent": 40, "third": "B", "third_percent": 8, "fourth": null, "fourth_percent": 0, "nitrogen": 51}, "nominal_atomic_percent": {"B": 3.33, "N": 29.77, "O": 28.6, "Si": 21.65, "Y": 16.65}, "method": "One cell of this glass, which learned potentials quenched from the melt and DFT then relaxed. One cell's values scatter about the glass's. Springs kept the hot anions from pairing. So fast a quench leaves more disorder than a real glass has, and the composition may really crystallise or unmix. VASP then calculated the cells in r²SCAN+rVV10 at one k-point, without spin. A cell counts as relaxed if no force is over 0.15 eV/Å. A learned potential proposes how the ions follow a strain or a field, and directions in which it slides are pinned. That can leave one cell's modulus a fifth too high. The moduli are Voigt's averages, an upper bound. Neighbours are counted within 1.32 times the cation's usual distance to its three nearest anions, and their means are over the cations. The mean bond length averages each kind of bond's median. The formation energy is from the elements' crystals and molecules, whose runs had their own cutoff and k-meshes, with no correction. The electrons' responses are plain r²SCAN's. The spectrum is of independent electrons on a finer mesh, with the empty bands raised by HSE06's shift. Tauc's line is fitted where α is 30,000 to 200,000 per cm, and no gap is given where it ends well below the cells' lowest transitions. The index is at 633 nm, from ε∞ in a finite field, with that spectrum's dispersion.", "check_against_measurements": {"summary": "Against measurements on dense films and bulk glasses of oxides and oxynitrides, this method's mean error, and its root-mean-square error in a change, were: density 1% low and 5% (45 cases); Young's modulus 18% low and 21% (29 cases); index 1% high and 3% (34 cases); dielectric constant κ 3% low and 37% (76 cases); Tauc gap 13% low and 23% (31 cases, and 1 with no value). Over amorphous materials of all sorts, they were 1% high and 2% for 50 bond lengths, and 1% high and 13% for 53 coordination numbers. No formation energy or thermal conductivity was compared.", "properties": {"density": {"bar": "met", "least_change_taken_as_resolved": "12%"}, "Young's modulus": {"bar": "missed, with an error in a change of 21% (23% among films), against a bar of 11% and 64% for predicting no change", "least_change_taken_as_resolved": "26%"}, "refractive index": {"bar": "missed, with an error in a change of 4.1% among films, against a bar of 3.5% and 19% for predicting no change", "least_change_taken_as_resolved": "7%"}, "dielectric constant κ": {"bar": "missed, with an error in a change of 37% (45% among films), against a bar of 15% and 90% for predicting no change", "least_change_taken_as_resolved": "45%"}, "Tauc gap": {"bar": "missed, with an error in a change of 23%, against a bar of 9% and 39% for predicting no change", "least_change_taken_as_resolved": "26%"}, "mean bond length": {"bar": "missed, with an error in a change of 2.7% among films, against a bar of 2% and 22% for predicting no change", "least_change_taken_as_resolved": "4%"}, "mean coordination number": {"bar": "missed, with an error in a change of 13% (15% among films), against a bar of 10% and 69% for predicting no change", "least_change_taken_as_resolved": "17%"}}}, "caution": "Some of these results are doubtful; see the notes after them.", "atoms_in_the_cell": {"B": 4, "N": 30, "O": 29, "Si": 22, "Y": 16}, "density_g_per_cm3": 3.879, "youngs_modulus_gpa": 127.079, "mean_coordination": 4.738, "mean_bond_length_angstrom": 2.016, "formation_energy_ev_per_atom": -2.3, "bulk_modulus_gpa": 107.394, "shear_modulus_gpa": 48.772, "failures": [], "structure_from_the_learned_potential": {"cubic_cell_side_angstrom": 10.798, "positions_angstrom": {"B": [[0.39, 6.165, 5.367], [7.939, 4.728, 2.009], [3.805, 5.113, 2.394], [6.551, 6.647, 8.875]], "N": [[1.141, 0.395, 9.573], [0.387, 3.209, 4.024], [9.166, 7.189, 0.198], [10.706, 7.005, 6.44], [9.036, 0.785, 0.023], [0.431, 8.526, 3.337], [4.014, 7.672, 0.646], [3.235, 0.368, 4.272], [10.715, 8.472, 8.971], [2.46, 3.493, 10.518], [0.729, 0.582, 2.937], [2.863, 9.82, 1.933], [8.081, 6.688, 8.522], [7.977, 9.203, 9.505], [6.841, 0.694, 8.917], [7.63, 4.958, 6.145], [8.992, 1.987, 2.788], [5.468, 2.44, 2.183], [6.981, 2.56, 5.198], [0.386, 2.799, 1.205], [4.676, 4.997, 1.185], [5.977, 3.235, 7.883], [5.873, 2.42, 10.577], [5.801, 6.75, 7.671], [0.225, 9.796, 6.5], [2.582, 4.351, 2.607], [1.739, 5.666, 5.121], [2.471, 6.186, 9.397], [2.423, 8.971, 10.135], [4.832, 10.711, 0.272]], "O": [[7.206, 4.358, 0.888], [5.847, 0.108, 4.163], [9.256, 4.858, 1.772], [6.274, 7.25, 1.735], [9.806, 1.308, 5.791], [0.12, 9.498, 0.774], [6.152, 6.381, 10.141], [8.332, 7.743, 3.143], [1.592, 6.899, 1.171], [4.553, 8.541, 4.144], [4.974, 9.4, 8.829], [7.043, 0.298, 1.624], [9.403, 0.546, 8.291], [2.282, 1.254, 7.056], [4.929, 4.152, 5.762], [2.8, 1.812, 1.848], [4.678, 10.0, 6.311], [2.761, 3.046, 5.041], [7.347, 4.906, 3.21], [9.185, 10.218, 2.443], [2.201, 8.13, 7.235], [8.329, 3.075, 9.324], [4.183, 6.052, 3.3], [0.16, 4.449, 9.484], [2.343, 4.231, 7.882], [7.446, 7.614, 5.811], [10.168, 5.948, 4.378], [8.331, 10.058, 6.185], [4.188, 1.028, 8.729]], "Si": [[9.107, 7.92, 9.464], [5.703, 3.641, 1.005], [5.33, 0.062, 9.382], [6.815, 2.48, 9.092], [8.638, 0.822, 1.617], [1.813, 4.633, 9.409], [5.779, 1.207, 1.066], [10.699, 2.216, 2.703], [2.482, 0.421, 2.743], [0.072, 9.85, 2.391], [5.259, 6.547, 0.699], [1.978, 3.313, 1.348], [7.371, 6.38, 6.92], [0.803, 9.625, 10.072], [0.544, 8.287, 7.317], [8.341, 0.038, 9.472], [4.537, 10.09, 4.675], [1.83, 4.174, 4.247], [6.458, 3.726, 6.327], [3.674, 9.36, 0.558], [2.481, 7.27, 10.634], [9.706, 0.006, 6.776]], "Y": [[6.524, 9.127, 7.313], [2.677, 7.789, 3.103], [10.508, 2.154, 9.801], [1.223, 1.289, 5.281], [3.199, 6.198, 7.166], [2.878, 1.341, 10.442], [9.563, 8.244, 4.94], [3.757, 2.797, 7.249], [2.88, 10.142, 7.773], [4.843, 2.323, 4.238], [6.354, 6.816, 3.872], [7.878, 0.79, 4.509], [7.819, 8.668, 1.216], [8.932, 5.052, 10.18], [8.927, 3.981, 4.519], [10.371, 6.734, 2.095]]}}, "structure_relaxed_by_dft": {"cubic_cell_side_angstrom": 10.83, "positions_angstrom": {"B": [[0.387, 6.187, 5.396], [7.93, 4.755, 2.012], [3.805, 5.134, 2.401], [6.566, 6.672, 8.9]], "N": [[1.155, 0.414, 9.616], [0.382, 3.225, 4.044], [9.204, 7.198, 0.198], [10.733, 7.031, 6.465], [9.063, 0.792, 0.036], [0.436, 8.551, 3.335], [4.012, 7.692, 0.642], [3.246, 0.363, 4.276], [10.755, 8.507, 8.999], [2.481, 3.501, 10.564], [0.736, 0.587, 2.945], [2.864, 9.864, 1.919], [8.107, 6.725, 8.547], [8.02, 9.23, 9.548], [6.871, 0.696, 8.965], [7.678, 4.958, 6.189], [9.022, 1.988, 2.8], [5.482, 2.453, 2.182], [6.989, 2.59, 5.201], [0.388, 2.824, 1.227], [4.686, 5.023, 1.192], [5.998, 3.222, 7.9], [5.883, 2.435, 10.606], [5.826, 6.759, 7.682], [0.224, 9.815, 6.525], [2.589, 4.363, 2.623], [1.726, 5.666, 5.152], [2.469, 6.199, 9.425], [2.429, 9.002, 10.152], [4.854, 10.737, 0.27]], "O": [[7.209, 4.384, 0.882], [5.865, 0.138, 4.184], [9.257, 4.877, 1.8], [6.284, 7.303, 1.726], [9.841, 1.296, 5.82], [0.132, 9.538, 0.772], [6.158, 6.406, 10.167], [8.362, 7.755, 3.136], [1.582, 6.919, 1.158], [4.565, 8.585, 4.139], [5.012, 9.422, 8.846], [7.062, 0.304, 1.632], [9.438, 0.529, 8.326], [2.316, 1.226, 7.058], [4.95, 4.185, 5.798], [2.81, 1.817, 1.858], [4.701, 10.01, 6.318], [2.767, 3.056, 5.06], [7.324, 4.939, 3.213], [9.221, 10.243, 2.443], [2.214, 8.142, 7.255], [8.345, 3.09, 9.361], [4.19, 6.086, 3.304], [0.168, 4.458, 9.522], [2.371, 4.218, 7.933], [7.475, 7.621, 5.816], [10.186, 5.984, 4.398], [8.354, 10.086, 6.215], [4.21, 1.013, 8.756]], "Si": [[9.147, 7.942, 9.497], [5.704, 3.657, 0.999], [5.363, 0.05, 9.415], [6.831, 2.483, 9.124], [8.661, 0.822, 1.631], [1.827, 4.638, 9.455], [5.794, 1.214, 1.066], [10.729, 2.232, 2.721], [2.49, 0.423, 2.749], [0.078, 9.885, 2.392], [5.27, 6.577, 0.697], [1.986, 3.32, 1.36], [7.405, 6.393, 6.94], [0.811, 9.664, 10.097], [0.549, 8.308, 7.341], [8.373, 0.039, 9.515], [4.554, 10.135, 4.681], [1.83, 4.181, 4.266], [6.483, 3.745, 6.358], [3.68, 9.386, 0.553], [2.482, 7.298, 10.656], [9.738, 10.823, 6.805]], "Y": [[6.548, 9.147, 7.321], [2.678, 7.823, 3.094], [10.55, 2.156, 9.861], [1.223, 1.287, 5.302], [3.21, 6.196, 7.198], [2.909, 1.343, 10.474], [9.587, 8.266, 4.946], [3.777, 2.791, 7.262], [2.922, 10.15, 7.787], [4.857, 2.358, 4.242], [6.358, 6.861, 3.863], [7.898, 0.812, 4.551], [7.857, 8.689, 1.214], [8.961, 5.062, 10.214], [8.938, 4.021, 4.513], [10.403, 6.74, 2.116]]}}, "notes_on_the_results": {"known_limit": "Over the 6 cells of amorphous Si₅₂Y₄₀B₈ oxynitride with 51% N, 3 of the 20 B atoms have only two neighbours. The learned potential's fast quench often leaves such atoms, so boron's coordination here, and the properties that depend on it, needn't be a real glass's."}, "run_times": ["melt and quench on the learned potential PET-MAD-S 1.6 (with VASP's single points, to correct its pressure), 6 runs (101 to 103 atoms): 6,294 to 9,202 s each on 4 vCPUs (AMD EPYC).", "r²SCAN+rVV10 relaxation in VASP, 6 runs (101 to 103 atoms): 278 to 752 s each on 16 vCPUs (AMD EPYC, Intel Xeon).", "r²SCAN response to a field in VASP, 4 runs (101 to 103 atoms): 817 to 1,730 s each on 16 vCPUs (AMD EPYC, Intel Xeon).", "r²SCAN+rVV10 force constants in VASP, 4 runs (101 to 103 atoms): 495 to 542 s each on 16 vCPUs (AMD EPYC).", "r²SCAN+rVV10 elastic constants in VASP, 6 runs (101 to 103 atoms): 568 to 961 s each on 16 vCPUs (AMD EPYC, Intel Xeon).", "HSE06 levels in VASP, 4 runs (101 to 103 atoms): 189 to 311 s each on 16 vCPUs (AMD EPYC).", "r²SCAN optical spectrum in VASP, 4 runs (101 to 103 atoms): 543 to 815 s each on 16 vCPUs (AMD EPYC, Intel Xeon)."]}